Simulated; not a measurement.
{"material": "amorphous In₉₅Ga₅ oxide", "nominal_atomic_percent": {"Ga": 2.0, "In": 38.0, "O": 60.0}, "how_its_cells_were_made": "The learned potential PET-MAD-S 1.6 cooled 6 melts of about 100 atoms (starting temperature 3300 to 3600 K) at 72 to 240 K/ps, with its pressure corrected to DFT's, to 45% of their starting temperature, and then to 300 K in a few ps. VASP, in r²SCAN+rVV10 without spin, then relaxed each glass's atoms and volume at 0 K. Springs kept the hot anions from pairing. So fast a quench leaves more disorder than a real glass has, and the composition may really crystallise or unmix.", "cell": "Number 1 of 6. One cell's values scatter about the glass's.", "atoms_in_the_cell": {"Ga": 2, "In": 38, "O": 60}, "structure": {"method": "A learned potential's quench, last relaxed in r²SCAN+rVV10 by our DFT code.", "cubic_cell_side_angstrom": 11.042, "positions_angstrom": {"Ga": [[5.1, 3.88, 8.3], [8.09, 0.09, 0.09]], "In": [[2.96, 1.68, 10.25], [9.05, 4.8, 9.79], [4.91, 10.08, 10.59], [9.12, 7.19, 4.2], [1.28, 9.1, 3.82], [2.13, 10.07, 8.68], [8.48, 6.95, 7.72], [8.28, 5.11, 1.86], [6.63, 8.5, 5.79], [10.64, 3.88, 7.39], [10.33, 0.88, 8.77], [10.45, 2.66, 0.41], [8.9, 8.03, 0.64], [1.31, 6.82, 6.47], [4.66, 4.42, 2.46], [4.12, 7.13, 8.32], [7.51, 4.39, 5.8], [0.72, 10.39, 0.47], [5.81, 6.06, 11.0], [5.05, 1.77, 5.01], [6.49, 9.63, 2.81], [0.56, 6.2, 1.54], [10.2, 9.37, 6.61], [6.24, 0.52, 8.13], [7.43, 1.99, 2.89], [6.05, 2.76, 11.01], [3.8, 7.17, 3.69], [3.86, 9.74, 5.76], [3.23, 7.84, 0.7], [2.08, 4.66, 9.73], [3.19, 4.29, 5.93], [0.26, 7.44, 9.39], [3.84, 0.36, 2.31], [8.64, 1.21, 5.77], [10.43, 0.66, 3.32], [1.92, 2.8, 2.33], [10.68, 3.92, 4.15], [1.46, 1.13, 5.83]], "O": [[6.85, 10.58, 9.88], [10.55, 7.32, 7.41], [5.57, 0.06, 6.18], [1.84, 6.39, 10.88], [6.68, 3.89, 2.53], [2.8, 10.61, 4.05], [5.36, 3.99, 6.49], [2.86, 5.63, 7.49], [4.59, 4.23, 0.36], [8.89, 5.09, 3.95], [9.83, 2.85, 9.48], [3.39, 3.3, 8.93], [10.9, 8.43, 0.1], [2.09, 7.96, 8.35], [7.01, 2.5, 5.0], [5.48, 5.6, 8.92], [2.12, 10.4, 6.66], [9.82, 6.99, 2.25], [10.86, 8.09, 4.97], [7.85, 8.78, 4.12], [9.47, 3.16, 5.73], [1.26, 0.64, 9.79], [7.94, 9.75, 1.27], [8.96, 6.96, 9.76], [4.61, 1.16, 0.39], [4.1, 0.02, 8.91], [6.11, 2.48, 8.93], [8.39, 0.76, 7.71], [1.11, 4.65, 2.81], [9.79, 2.54, 2.41], [0.82, 2.09, 4.05], [4.77, 7.86, 10.24], [4.99, 8.48, 7.08], [7.55, 1.66, 0.83], [8.44, 0.47, 3.83], [2.02, 7.65, 2.45], [4.49, 6.49, 1.81], [0.23, 5.21, 8.95], [5.74, 0.58, 3.27], [8.63, 4.84, 7.69], [0.5, 2.03, 7.44], [3.87, 2.54, 3.05], [10.91, 9.89, 8.48], [7.35, 4.49, 10.92], [2.57, 9.56, 10.81], [1.96, 0.88, 1.47], [3.97, 5.22, 4.27], [7.25, 6.88, 1.26], [10.05, 4.79, 0.67], [4.71, 9.54, 1.57], [0.05, 10.02, 2.44], [2.57, 7.94, 5.22], [1.53, 3.19, 0.18], [3.24, 2.24, 5.87], [8.19, 8.93, 7.11], [5.13, 8.7, 4.27], [10.58, 0.06, 5.46], [0.86, 4.79, 5.81], [9.91, 0.48, 10.96], [7.54, 6.52, 5.81]]}}, "density": {"method": "The volume that VASP's r²SCAN+rVV10 gave after the learned potential's quench.", "known_error": "It was 4% from the measured density (root mean square) in 45 oxide glasses and dense films.", "g_per_cm3": 6.74}, "thermal_conductivity": {"method": "Calculated by the harmonic theory of Allen and Feldman, in r²SCAN+rVV10 without spin, by our plane-wave PAW DFT code. That relaxed the cell's atoms again at its volume, to 0.003 eV/Å, and found its force constants by perturbation theory, at 500 eV and Γ. They were interpolated to 4×4×4 wavevectors, with the long-ranged forces of the Born charges. A mode's diffusivity sums its couplings to the others by the heat flux, and we gave that sum's delta function a Gaussian's standard deviation of 0.98 meV, which is four spacings of the lower half of the modes. The modes have Bose–Einstein statistics, and the structure is frozen at every temperature. Anharmonicity, the long free paths of sound waves, any electrons' heat and a film's interfaces are left out.", "known_error": "It usually reads low, and it failed its check on films. For about 55 bulk oxide glasses at room temperature, it gave a median 0.8 of the measured value, and 0.65 to 1.1 for eight in ten. About a quarter of those were measured as diffusivities, which we multiplied by our own heat capacities. For 19 oxide and nitride films the median was 0.8 too, but that range was 0.5 to 1.6, and it predicted the changes between one laboratory's films no better than assuming none. In–Zn and In–Ga–Zn oxides read 0.45 to 0.75, and no oxide of Hf or Zr could be checked. Other temperatures are nearly unchecked, and the cold values can be much lower still, as Si₃N₄'s was at 100 K.", "at_300_k_w_per_m_k": 0.755, "along_x_y_and_z_at_300_k_w_per_m_k": [0.707, 0.751, 0.808], "by_temperature_w_per_m_k": {"100 K": 0.431, "150 K": 0.562, "200 K": 0.652, "250 K": 0.713, "300 K": 0.755, "400 K": 0.805, "500 K": 0.832, "600 K": 0.848}}, "dielectric_response": {"method": "Perturbation theory in r²SCAN+rVV10 by our DFT code, on a shifted 2×2×2 mesh, with the ions' part from the harmonic modes at Γ. One soft mode can dominate that part in a cell.", "known_error": "These weren't themselves checked against measurements. In 356 oxide cells both constants were a median 2% above those of a method in VASP, whose static constant erred by about 25% against measured oxides. That one was 1.6 to 1.8 times too high for five of nine films with much La or Zr, and only 0.4 to 0.6 of the four highest measured constants, those of Nb₂O₅, SrTa₂O₆, LaLuO₃ and a bismuth borate.", "electronic_dielectric_constant": 4.49, "static_dielectric_constant": 15.5, "mean_born_charges_e": {"Ga": 2.87, "In": 3.23, "O": -2.14}}, "notes_on_the_results": {"remarks": ["3 of the 6 melts showed Bragg peaks at first, and ended amorphous only when cooled again, faster."]}, "run_times": ["r²SCAN+rVV10 relaxation, perturbation theory with a field and Allen–Feldman sums in our DFT code (100 atoms): 734 s on 16 vCPUs (AMD EPYC)."]}